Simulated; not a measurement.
{"formula": "K4Cu2SbAs", "space_group": "Amm2", "property": "relaxed structure and formation energy", "method": {"name": "r²SCAN+rVV10", "program": "dft"}, "notes": ["A learned potential took the relaxation's first steps, and DFT finished it. No distortion of lower symmetry was looked for, except any that an order of spins or orbitals brings, so the crystal may be unstable against one.", "The values with spin–orbit coupling rest on a further run, with no atom moved. All the others leave it out.", "The hull is built from a list of measured and predicted phases of these elements, in the same method. Most of those were relaxed by a learned potential and then loosely by DFT, which in a few left the potential's cell as it was.", "In our tests the cohesive energies of 22 transition metals missed by 0.4 eV per atom on average, and a compound carries its elements' errors in proportion.", "A label such as K1 counts that element's sites, in the structure's order.", "The formation energy is relative to bcc K, fcc Cu, rhombohedral Sb and grey As.", "Our list of phases has no other structure of this formula, so none was compared.", "The gap in r²SCAN+rVV10 is typically 20 to 30% too narrow, by our tests."], "structure": {"cell": {"a": 6.077, "b": 10.22, "c": 7.599}, "sites": [["K", "4d", 0, 0.1609, 0], ["K", "4e", 0.5, 0.1741, 0.3082], ["Cu", "4c", 0.2832, 0, 0.6721], ["Sb", "2a", 0, 0, 0.4326], ["As", "2b", 0.5, 0, 0.9217]], "relaxed_in": "r²SCAN+rVV10", "before_relaxation": {"source": "a calculated one from the Open Quantum Materials Database", "space_group": "Amm2", "cell": {"a": 6.077, "b": 10.278, "c": 7.731}, "sites": [["K", "4d", 0, 0.1642, 0], ["K", "4e", 0.5, 0.1751, 0.3], ["Cu", "4c", 0.2741, 0, 0.6666], ["Sb", "2a", 0, 0, 0.4204], ["As", "2b", 0.5, 0, 0.9124]]}}, "values": {"formation_energy_eV_per_atom": -0.42, "energy_above_hull_meV_per_atom": 12, "cohesive_energy_eV_per_atom": 2.65, "band_gap_eV": 1.28, "gap_is_direct": false, "least_direct_gap_eV": 1.37, "density_g_per_cm3": 3.38, "volume_Å3_per_atom": 29.5, "magnetic_order": "none", "formation_energy_with_spin_orbit_eV_per_atom": -0.42, "band_gap_with_spin_orbit_eV": 1.27, "least_direct_gap_with_spin_orbit_eV": 1.36, "dimensions_of_bonding": 3, "is_polar": true, "nearest_neighbours_Å": {"Cu–As": 2.31, "Cu–Sb": 2.5, "K–K": 3.29, "K–As": 3.43}, "neighbours": {"K1": "7 K (1 at 3.29 and 6 at 3.77 to 4.21 Å), 4 Cu (2 at 3.45 and 2 at 4.08 Å), 2 Sb at 3.50 and 3.68 Å and 2 As at 3.51 Å", "K2": "2 As at 3.43 and 3.44 Å, 4 Cu (2 at 3.54 and 2 at 3.73 Å), 5 K (1 at 3.56, 2 at 3.77 and 2 at 3.84 Å) and 2 Sb at 3.65 Å", "Cu": "1 As at 2.31 Å, 1 Sb at 2.50 Å, 1 Cu at 2.63 Å and 8 K at 3.45 to 4.08 Å [1 more Cu at 3.44 Å]", "Sb": "2 Cu at 2.50 Å (87° apart) and 8 K (2 at 3.50, 4 at 3.65 and 2 at 3.68 Å)", "As": "2 Cu at 2.31 Å (70° apart) and 8 K (2 at 3.43, 2 at 3.44 and 4 at 3.51 Å)"}, "lowest_mixture_of_other_formulas": [{"formula": "K2CuAs", "space_group": "Cmcm", "share_of_atoms": 0.5, "formation_energy_eV_per_atom": -0.445, "structure_is_from": "the Materials Project"}, {"formula": "K2Sb", "space_group": "Pnma", "share_of_atoms": 0.375, "formation_energy_eV_per_atom": -0.56, "structure_is_by_analogy": true}, {"formula": "Cu", "share_of_atoms": 0.125}], "energy_above_that_mixture_meV_per_atom": 12}, "notes_on_the_results": {"notes": ["No moments survive from a start with parallel spins.", "The band gap is indirect, from the zone-boundary point k = (0, 1, 0) to Γ. The least direct gap lies at Γ. Here k is in the reciprocal axes of the conventional cell."], "on_the_method": {"known_error": "On compounds with a large volume per atom in our tests, it missed measured formation enthalpies by 0.06 eV per atom and volumes by 1.7% on average. Its competing phases and elements may have used any of our builds. Put on one zero, their energies agreed within 0.13 meV per atom in nine of ten, but about one magnetic run in fifty ended in another state."}}, "run_times": {"relaxation_and_ground_state": ["The learned potential PET-MAD, first guess at the structure, which DFT may not use (8 atoms): 12 s on 4 vCPUs (AMD EPYC).", "r²SCAN+rVV10 single point, 3 runs (8 atoms): from 10 s (36 k-points) to 23 s (150 k-points) on 4 vCPUs (Intel Xeon), summing to 50 s.", "r²SCAN+rVV10 relaxation (8 atoms, 36 k-points, 5 steps): 20 s on 4 vCPUs (Intel Xeon).", "r²SCAN+rVV10 single point with band energies, 2 runs (8 atoms, 36 k-points): 12 s (bands at 8 k-points) and 22 s (bands at 71 k-points) on 4 vCPUs (Intel Xeon).", "r²SCAN+rVV10+SOC single point with band energies (8 atoms, 36 k-points, bands at 11 k-points): 32 s on 16 vCPUs (Intel Xeon).", "Together these used 16 vCPU-minutes."]}}